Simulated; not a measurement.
{"formula": "SrLa2TiN4", "space_group": "Cmcm", "property": "relaxed structure and formation energy", "method": {"name": "r²SCAN", "program": "dft", "known_error": "On compounds other than oxides and halides in our tests, it missed measured formation enthalpies by 0.06 eV per atom and volumes by 1.6% on average. Its competing phases and elements may have used any of our builds. Put on one zero, their energies agreed within 0.13 meV per atom in nine of ten, but about one magnetic run in fifty ended in another state."}, "notes": ["A learned potential took the relaxation's first steps, and DFT finished it. No distortion of lower symmetry was looked for, except any that an order of spins or orbitals brings, so the crystal may be unstable against one.", "The hull is built from a list of measured and predicted phases of these elements, in the same method. Most of those were relaxed by a learned potential and then loosely by DFT, which in a few left the potential's cell as it was.", "In our tests the cohesive energies of 22 transition metals missed by 0.4 eV per atom on average, and a compound carries its elements' errors in proportion.", "A label such as N1 counts that element's sites, in the structure's order.", "Our list of phases has no other structure of this formula, so none was compared.", "The gap in r²SCAN is typically 20 to 30% too narrow, by our tests."], "structure": {"cell": {"a": 3.636, "b": 12.44, "c": 12.525}, "sites": [["Sr", "4c", 0, 0.1075, 0.25], ["La", "8f", 0, 0.3706, 0.0387], ["Ti", "4c", 0, 0.8288, 0.25], ["N", "4a", 0, 0, 0], ["N", "4c", 0, 0.4049, 0.25], ["N", "8f", 0, 0.2612, 0.6305]], "relaxed_in": "r²SCAN", "before_relaxation": {"source": "a calculated one from the Alexandria database", "space_group": "Cmcm", "cell": {"a": 3.65, "b": 12.48, "c": 12.549}, "sites": [["Sr", "4c", 0, 0.1082, 0.25], ["La", "8f", 0, 0.3707, 0.0389], ["Ti", "4c", 0, 0.8296, 0.25], ["N", "4a", 0, 0, 0], ["N", "4c", 0, 0.4052, 0.25], ["N", "8f", 0, 0.2607, 0.6296]]}}, "values": {"formation_energy_eV_per_atom": -1.471, "energy_above_hull_meV_per_atom": 99, "cohesive_energy_eV_per_atom": 5.66, "band_gap_eV": 1.39, "gap_is_direct": false, "least_direct_gap_eV": 1.5, "density_g_per_cm3": 5.5, "volume_Å3_per_atom": 17.7, "magnetic_order": "none", "dimensions_of_bonding": 3, "is_polar": false, "nearest_neighbours_Å": {"Ti–N": 1.87, "La–N": 2.48, "Sr–N": 2.87}, "neighbours": {"Sr": "8 N (4 at 2.87, 2 at 3.11 and 2 at 3.40 Å) and 2 Ti at 3.30 Å [1 more N at 3.70 Å]", "La": "6 N at 2.48 to 2.71 Å, 2 Ti at 3.25 Å and 5 La (1 at 3.36 and 4 at 3.64 Å) [LaN₆ octahedron, angles 71 to 101°]", "Ti": "4 N (2 at 1.87 and 2 at 2.05 Å) and 4 La at 3.25 Å [TiN₄ tetrahedron, angles 106 to 125°]", "N1": "4 La at 2.48 Å and 2 Sr at 3.40 Å", "N2": "2 Ti at 2.05 Å (125° apart), 2 La at 2.68 Å and 2 Sr at 3.11 Å", "N3": "1 Ti at 1.87 Å, 3 La (1 at 2.52 and 2 at 2.71 Å) and 2 Sr at 2.87 Å"}, "shortest_distances_of_other_pairs_Å": {"Sr–Sr": 3.64, "Ti–Ti": 3.64}, "lowest_mixture_of_other_formulas": [{"formula": "LaN", "space_group": "I4mm", "share_of_atoms": 0.5, "formation_energy_eV_per_atom": -1.531, "structure_is_from": "our own calculations"}, {"formula": "SrTiN2", "space_group": "P4/nmm", "share_of_atoms": 0.5, "formation_energy_eV_per_atom": -1.609, "structure_is_from": "the Materials Project"}], "energy_above_that_mixture_meV_per_atom": 99}, "notes_on_the_results": {"notes": ["Through its 8 N, Sr shares faces with 2 Sr, edges with 10 La and 3 Ti, and corners with 2 Sr, 4 La and 2 Ti. Through its 6 N, La shares edges with 5 Sr, 5 La and 2 Ti, and corners with 2 Sr, 3 La (La–N–La 162 to 180°) and 1 Ti. Through its 4 N, Ti shares edges with 3 Sr and 4 La, and corners with 2 Sr, 2 La and 2 Ti (Ti–N–Ti 125°).", "The formation energy is relative to fcc Sr (ferromagnetic in r²SCAN, unlike the real metal; the moments lower that metal by about 8 meV per Sr atom), double hcp La, ω-Ti (lower in r²SCAN than its usual form) and N₂ molecules.", "The LaN in the mixture lies 12 meV per atom below a measured form, which is in space group Fm-3m (COD 1537959).", "No moments survive from a start with parallel spins.", "The band gap is indirect, from the zone-boundary point k = (0.5, 0.5, 0) to the zone-boundary point k = (0, 1, 0). The least direct gap lies at the zone-boundary point k = (0.5, 0.5, 0). Here k is in the reciprocal axes of the conventional cell."]}, "run_times": {"relaxation_and_ground_state": ["The learned potential PET-MAD, first guess at the structure, which DFT may not use (16 atoms): 12 s on 4 vCPUs (Intel Xeon).", "r²SCAN single point, 2 runs (16 atoms): 24 s (48 k-points, spin-polarised) and 24 s (180 k-points) on 4 vCPUs (AMD EPYC).", "r²SCAN relaxation (16 atoms, 48 k-points, 6 steps): 8 s on 16 vCPUs (AMD EPYC).", "r²SCAN single point with band energies (16 atoms, 40 k-points, bands at 50 k-points): 10 s on 16 vCPUs (AMD EPYC).", "r²SCAN single point with band energies (16 atoms, 40 k-points, bands at 9 k-points): 13 s on 4 vCPUs (AMD EPYC).", "Together these used 9.7 vCPU-minutes."]}}